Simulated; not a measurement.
{"material": "amorphous Al₄₈Li₃₅Si₁₇ oxide", "nominal_atomic_percent": {"Al": 21.48, "Li": 15.66, "O": 55.26, "Si": 7.61}, "how_its_cells_were_made": "The learned potential PET-MAD-S 1.6 cooled 6 melts of about 102 atoms (starting temperature 3200 to 4100 K) at 88 to 110 K/ps, with its pressure corrected to DFT's, to 45% of their starting temperature, and then to 300 K in a few ps. VASP, in r²SCAN+rVV10 without spin, then relaxed each glass's atoms and volume at 0 K. Springs kept the hot anions from pairing. So fast a quench leaves more disorder than a real glass has, and the composition may really crystallise or unmix.", "cell": "Number 3 of 6. One cell's values scatter about the glass's.", "atoms_in_the_cell": {"Al": 22, "Li": 16, "O": 55, "Si": 7}, "structure": {"method": "A learned potential's quench, last relaxed in r²SCAN+rVV10 by our DFT code.", "cubic_cell_side_angstrom": 10.455, "positions_angstrom": {"Al": [[0.43, 4.29, 4.59], [5.49, 2.56, 8.74], [3.31, 7.67, 0.1], [0.28, 2.03, 2.58], [4.17, 1.16, 6.41], [1.99, 10.42, 0.99], [8.49, 8.23, 0.61], [8.12, 8.82, 3.28], [10.33, 7.84, 7.2], [10.07, 4.79, 7.71], [7.89, 2.87, 1.6], [3.3, 5.19, 3.73], [7.37, 1.32, 6.68], [5.82, 7.08, 1.89], [7.27, 7.31, 6.82], [3.64, 9.17, 2.91], [0.84, 8.64, 4.49], [3.74, 0.07, 9.12], [5.67, 7.72, 9.57], [9.29, 0.24, 0.63], [8.53, 2.35, 9.14], [7.86, 4.29, 5.37]], "Li": [[9.03, 9.61, 5.47], [1.46, 2.25, 8.95], [2.22, 9.16, 6.91], [7.5, 5.02, 9.51], [5.92, 6.68, 4.71], [7.87, 1.6, 4.03], [8.98, 6.74, 4.87], [1.48, 7.39, 2.07], [0.84, 9.2, 9.61], [4.83, 4.77, 0.25], [2.86, 6.45, 5.94], [3.38, 1.99, 3.28], [3.47, 4.01, 6.43], [4.97, 1.31, 1.13], [0.24, 6.51, 9.98], [5.22, 5.48, 8.38]], "O": [[1.21, 4.28, 8.26], [0.37, 0.59, 1.53], [8.87, 0.41, 6.8], [5.56, 5.34, 1.93], [0.46, 9.47, 7.78], [9.66, 8.31, 3.94], [7.47, 10.06, 4.39], [0.39, 4.87, 0.69], [10.07, 6.47, 8.21], [3.48, 5.39, 7.68], [3.3, 0.32, 2.1], [4.77, 9.72, 4.12], [9.42, 9.27, 10.03], [2.13, 8.48, 3.4], [2.47, 5.5, 2.16], [4.31, 8.01, 1.75], [6.82, 7.74, 0.47], [0.72, 10.36, 4.91], [4.17, 6.39, 4.54], [0.64, 2.44, 4.34], [9.48, 6.9, 1.2], [1.18, 7.74, 5.99], [0.88, 1.53, 6.89], [6.12, 8.32, 5.95], [2.05, 4.74, 4.92], [4.59, 6.49, 10.14], [8.36, 9.63, 1.76], [6.19, 2.7, 2.0], [8.86, 3.95, 8.61], [3.48, 10.39, 7.39], [7.09, 1.79, 8.31], [6.94, 7.56, 3.18], [5.86, 0.53, 6.08], [4.33, 8.91, 9.57], [6.64, 6.99, 8.37], [7.72, 2.6, 5.62], [4.54, 2.63, 7.24], [10.04, 5.09, 3.22], [4.8, 1.3, 9.74], [2.94, 1.5, 5.16], [1.91, 8.67, 0.68], [9.99, 1.32, 9.01], [9.7, 4.57, 5.89], [8.29, 1.72, 0.32], [1.65, 2.96, 1.93], [7.33, 5.83, 5.92], [2.06, 6.64, 9.58], [4.3, 3.69, 3.51], [5.93, 4.06, 9.42], [2.15, 0.49, 9.79], [8.31, 4.51, 1.13], [8.8, 8.05, 6.45], [9.04, 2.27, 2.75], [7.05, 4.31, 3.81], [2.8, 4.22, 10.25]], "Si": [[6.02, 9.65, 5.08], [1.89, 4.37, 1.16], [5.77, 4.05, 2.88], [10.25, 0.5, 7.63], [9.59, 5.33, 1.67], [1.34, 1.32, 5.34], [2.43, 5.21, 8.87]]}}, "density": {"method": "The volume that VASP's r²SCAN+rVV10 gave after the learned potential's quench.", "known_error": "It was 4% from the measured density (root mean square) in 45 oxide glasses and dense films.", "g_per_cm3": 2.59}, "thermal_conductivity": {"method": "Calculated by the harmonic theory of Allen and Feldman, in r²SCAN+rVV10 without spin, by our plane-wave PAW DFT code. That relaxed the cell's atoms again at its volume, to 0.003 eV/Å, and found its force constants by perturbation theory, at 500 eV and Γ. They were interpolated to 4×4×4 wavevectors, with the long-ranged forces of the Born charges. A mode's diffusivity sums its couplings to the others by the heat flux, and we gave that sum's delta function a Gaussian's standard deviation of 1.4 meV, which is four spacings of the lower half of the modes. The modes have Bose–Einstein statistics, and the structure is frozen at every temperature. Anharmonicity, the long free paths of sound waves, any electrons' heat and a film's interfaces are left out.", "known_error": "It usually reads low, and it failed its check on films. For about 55 bulk oxide glasses at room temperature, it gave a median 0.8 of the measured value, and 0.65 to 1.1 for eight in ten. About a quarter of those were measured as diffusivities, which we multiplied by our own heat capacities. For 19 oxide and nitride films the median was 0.8 too, but that range was 0.5 to 1.6, and it predicted the changes between one laboratory's films no better than assuming none. In–Zn and In–Ga–Zn oxides read 0.45 to 0.75, and no oxide of Hf or Zr could be checked. Other temperatures are nearly unchecked, and the cold values can be much lower still, as Si₃N₄'s was at 100 K.", "at_300_k_w_per_m_k": 1.31, "along_x_y_and_z_at_300_k_w_per_m_k": [1.34, 1.25, 1.32], "by_temperature_w_per_m_k": {"100 K": 0.573, "150 K": 0.855, "200 K": 1.06, "250 K": 1.2, "300 K": 1.31, "400 K": 1.44, "500 K": 1.52, "600 K": 1.56}}, "dielectric_response": {"method": "Perturbation theory in r²SCAN+rVV10 by our DFT code, on a shifted 2×2×2 mesh, with the ions' part from the harmonic modes at Γ. One soft mode can dominate that part in a cell.", "known_error": "These weren't themselves checked against measurements. In 356 oxide cells both constants were a median 2% above those of a method in VASP, whose static constant erred by about 25% against measured oxides. That one was 1.6 to 1.8 times too high for five of nine films with much La or Zr, and only 0.4 to 0.6 of the four highest measured constants, those of Nb₂O₅, SrTa₂O₆, LaLuO₃ and a bismuth borate.", "electronic_dielectric_constant": 2.56, "static_dielectric_constant": 7.97, "mean_born_charges_e": {"Al": 2.59, "Li": 1.05, "O": -1.73, "Si": 3.08}}, "run_times": ["r²SCAN+rVV10 relaxation, perturbation theory with a field and Allen–Feldman sums in our DFT code (100 atoms): 407 s on 16 vCPUs (AMD EPYC)."]}